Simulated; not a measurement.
{"formula": "Sc6Cu5", "space_group": "Immm", "property": "optical response and colour of a metal", "method": {"name": "r²SCAN", "program": "dft", "known_error": "In our tests on 21 metals, its reflectance near 633 nm missed the measured one by 4 percentage points in the median, but by 19 to 28 in copper, TiN and AuAl₂, and in an earlier test by 38 in VN."}, "notes": ["The spectrum is that of independent particles, without local fields or spin–orbit coupling. The free electrons' damping isn't calculated, but taken as 0.1 eV. The transitions between bands are smeared by 0.1 eV, and their lifetimes, which would smooth peaks and dips, are left out.", "A reflectance is a flat surface's at normal incidence, and the colour is that of its mirror reflection in daylight. They and ε are means over polarisations. The film is free-standing and has that mean ε, and the sunlight is AM1.5G. The sphere is far smaller than the wavelength, and a value for a range is a mean over photon energy. The dip is the lowest clear local minimum from 390 to 750 nm, and its place is only rough.", "r²SCAN puts the filled d bands of Cu too high, so any transitions from them begin too low, in a true metal by some tenths of an eV.", "The lowest plasmon is taken as the first energy at which ε₁ rises through zero with an ε₂ under 2, or under 5 if that zero is sharp. The strongest peak of energy loss can lie far higher. Over 8 eV ε₁ often grazes zero, so the plasmon can be many eV wide, and another zero could have counted. Its energy hasn't been tested against measurement."], "values": {"unscreened_plasma_energy_of_free_electrons_eV": 3.16, "least_unscreened_plasma_energy_over_polarisations_eV": 2.09, "polarisation_of_plasmon_and_onset": "along b", "lowest_plasmon_eV": 12.94, "interband_onset_eV": null, "reflectance_percent": {"450 nm": 33, "550 nm": 41, "633 nm": 50, "650 nm": 51}, "permittivity_at_633_nm": {"ε1": -3.4, "ε2": 8.6}, "dip_in_reflectance": {"wavelength_nm": 460, "reflectance_percent": 33}, "interband_ε2": {"0.5 eV": 125, "0.75 eV": 58, "1 eV": 27, "1.25 eV": 16, "1.5 eV": 10, "2 eV": 8.3, "3 eV": 8.6, "5 eV": 6.4}, "plasmonic_quality_−ε1/ε2_at_633_nm": 0.39, "colour_CIELAB": {"L*": 71, "a*": 4, "b*": 10, "C*": 11}, "sunlight_absorbed_by_an_opaque_piece_percent": 41, "daylight_through_a_10_nm_film_percent": 47, "width_of_hyperbolic_range_eV": 0.0, "absorption_of_a_small_sphere_in_water_um2_per_um3": {"400 to 700 nm": 26, "700 to 1350 nm": 7.8}, "mean_interband_ε2_from_800_to_2500_nm": 40}, "structure": {"cell": {"a": 4.515, "b": 6.481, "c": 13.6}, "sites": [["Sc", "4g", 0, 0.2514, 0], ["Sc", "8l", 0, 0.247, 0.3378], ["Cu", "2b", 0, 0.5, 0.5], ["Cu", "4i", 0, 0, 0.1727], ["Cu", "4j", 0.5, 0, 0.3211]], "relaxed_in": "r²SCAN", "starting_structure": "a calculated one from the Alexandria database"}, "ground_state": {"method": "r²SCAN", "program": "dft", "energy_above_hull_meV_per_atom": 66, "magnetic_order": "none"}, "notes_on_the_results": {"notes": ["The free electrons' plasma energy is 3.16 eV (3.0 along a, 4.1 along b and 2.1 along c). The plasmon is given for light polarised along b, where the crystal conducts best. That polarisation's ε₁ first rises through zero at 2.34 eV, but with an ε₂ of 7.3 that is too damped to count as a plasmon. The lowest zero that is sharp, or has little loss, is the plasmon at 12.94 eV.", "Up to 8 eV, the mean ε₂ of the transitions between bands has local peaks of 10 at 3.8 eV and 9.2 at 5.4 eV. For light polarised along b, the ε₂ of the transitions between bands is already over 1 at 0.3 eV, the lowest energy that is looked at, so no onset is given. A clear window, in which it stays under 1 just above the plasmon, is looked for only where the plasmon lies under 5 eV.", "At 633 nm, depending on the polarisation, it reflects 52% along a, 50% along b and 48% along c, a contrast of 4 points.", "Between 0.5 and 5 eV, a small sphere of it in water absorbs with its most prominent peak at 4.52 eV, where its cross-section for each volume is 60 μm² per μm³ and ε is −0.63 + 6.0i for the polarisation that absorbs most. The sphere's plasmon needs ε₁ near −3.5 and a small ε₂.", "From 4.26 eV to 4.60 eV, ε₁ is negative for one polarisation and positive for another, and that is the widest of several such stretches. But to count as hyperbolic it has to be larger in size than ε₂ in both, and no such range is 0.05 eV wide. Within that stretch it comes nearest at 4.56 eV, where ε is −0.36 + 5.8i along a, 0.44 + 6.5i along b and 0.24 + 6.3i along c."]}, "run_times": {"this_property": ["r²SCAN single point with independent-particle optics (11 atoms, 320 k-points, 160-point k-mesh for the optics, 171 bands, k·p interpolation between the k-points): 3.5 min on 4 vCPUs (Intel Xeon)."]}}